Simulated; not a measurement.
{"material": "amorphous Ti₀.₈Hf₀.₂O₂ on monolayer WS₂", "family": "amorphous insulators on monolayer channels", "design": {"channel": "WS2", "host": "Ti", "guest": "Hf", "share": 0.2, "nitrogen": 0}, "what": "one periodic stack of amorphous Ti₀.₈Hf₀.₂O₂ and monolayer WS₂, with two interfaces", "formula": "Hf8Ti32W12H8O84S24", "method": "A stack is periodic, with one perfect trigonal prismatic sheet of 12 formula units between the two faces of a film of the insulator. The film was melted and quenched alone by the learned potential PET-MAD, with every mass set to 25 u, and four hydrogens on each face, which extra anions balance (two H₂O in an oxide). Restraints kept it within 21 Å, the anions apart, and each hydrogen on an anion near its face. That potential, with D3's dispersion, laid the sheet on the film and set the stack's height. Then r²SCAN+rVV10 relaxed its atoms for up to about eight steps at Γ, and r²SCAN at one other k-point lined up the sheet and the film's middle by the potentials at their atoms. The insulator's edges are medians over 6 cells of the glass alone, which PET-MAD quenched and r²SCAN relaxed. They are from PBE0 with 1/ε∞ of exact exchange, in one snapshot of PET-MAD's zero-point and 300 K vibrations. The sheet is cut from the 2H crystal, as r²SCAN+rVV10 relaxes that. Its edges are the free sheet's in HSE06, each moved as spin–orbit coupling moves r²SCAN's. The code is our DFT code, but for the crystal, the spin–orbit shifts and the glass's ε∞, which are VASP's.", "check_against_measurements": {"summary": "This method failed its check, against 20 barriers for holes by photoemission on MoS₂ and WS₂ of one or more layers. A change of insulator was 1.31 eV off (root mean square), where 0.5 was allowed and predicting no change gives 1.28. The values were 1.0 eV off, and the worst, one each of TiO₂ and ZnO, 2.5 eV. Three changes of channel on silica were 0.95 eV off, against 0.57. Six conduction edges by internal photoemission were from 0.4 eV too low to 1.4 eV too high. These figures are from before hydrogen was tethered to the anions in the melt. The channel's gap, which the barrier for electrons subtracts, is unchecked, as are the density, the permittivity and the bonds.", "properties": {}}, "caveats": ["The barriers rest on the dipoles of the film's faces, which the potential and the assumed amount of hydrogen set, and the standard errors leave that out. The potential feels no long-range field, and nothing keeps a film unpolarised. So a stack's barriers are for the film's middle, between faces whose own can differ by 2 eV. An insulator that is grown on a sheet may meet it quite differently, and its screening of the sheet's gap isn't included.", "A stack has a gap if r²SCAN gives it over 0.3 eV at its one k-point. The others are averaged in, and the mean is unsound if they are the majority.", "By our own rule, a cell is partly crystallised if its cations' strongest Bragg peak is over half a perfect crystal's. Glassy ones have 0.15 to 0.4 of it, and some lie between.", "The hybrid's gaps of these glasses can miss those of real films by about 2 eV either way. Silica's is 9.9 eV against a measured 8.9 (Afanas'ev and Stesmans, 2000).", "The quick quench leaves defects in some films, such as molecules of water, or silicon with under four anions."], "this_stack": {"electron_barrier_ev": -0.057, "hole_barrier_ev": 2.774, "r2scan_gap_at_one_k_point_ev": 1.363}, "mean_of_all_stacks": {"electron_barrier_ev": 0.194, "hole_barrier_ev": 2.522, "percent_with_a_gap": 100.0}, "partly_crystallised": false, "strongest_bragg_peak_of_the_cations": 0.209, "closest_pair_across_without_hydrogen": {"atoms": "S–O", "angstrom": 2.88}, "hydrogens_on_no_anion": 0, "quench_ps": 13.8, "structure_from_learned_potential": {"lattice_angstrom": [[10.97, 0.0, 0.0], [-5.485, 9.5, 0.0], [0.0, 0.0, 23.369]], "sites_fractional": [["W", 0.1744, 0.6525, 0.0568], ["S", 0.8422, 0.3193, 0.9888], ["S", 0.8415, 0.3197, 0.1228], ["W", 0.3418, 0.9876, 0.0574], ["S", 0.0093, 0.6526, 0.9892], ["S", 0.0079, 0.6531, 0.1232], ["W", 0.1749, 0.1534, 0.0567], ["S", 0.8427, 0.8199, 0.9886], ["S", 0.8434, 0.8197, 0.1218], ["W", 0.3412, 0.4861, 0.0566], ["S", 0.009, 0.1534, 0.9893], ["S", 0.0068, 0.1523, 0.1232], ["W", 0.5084, 0.8198, 0.0564], ["S", 0.1745, 0.4858, 0.9902], ["S", 0.1747, 0.4862, 0.1235], ["W", 0.5089, 0.3199, 0.0564], ["S", 0.1766, 0.9881, 0.99], ["S", 0.1739, 0.9861, 0.1236], ["W", 0.6765, 0.653, 0.056], ["S", 0.3418, 0.3199, 0.9898], ["S", 0.3425, 0.3206, 0.1234], ["W", 0.8423, 0.9863, 0.0557], ["S", 0.5089, 0.6527, 0.9901], ["S", 0.5097, 0.6537, 0.1229], ["W", 0.6753, 0.1532, 0.056], ["S", 0.3411, 0.8218, 0.991], ["S", 0.3421, 0.8199, 0.1236], ["W", 0.8418, 0.4862, 0.0559], ["S", 0.5079, 0.1523, 0.99], ["S", 0.51, 0.1543, 0.1236], ["W", 0.0094, 0.8196, 0.0557], ["S", 0.6749, 0.4859, 0.989], ["S", 0.6756, 0.487, 0.1228], ["W", 0.0082, 0.3191, 0.0564], ["S", 0.6744, 0.9861, 0.9892], ["S", 0.6751, 0.9859, 0.1219], ["Hf", 0.2976, 0.5223, 0.4356], ["O", 0.7018, 0.5179, 0.5354], ["O", 0.2354, 0.8276, 0.6894], ["Ti", 0.1356, 0.0918, 0.677], ["O", 0.6714, 0.1612, 0.5551], ["Ti", 0.075, 0.951, 0.4732], ["O", 0.9156, 0.2617, 0.5102], ["O", 0.036, 0.312, 0.8581], ["O", 0.6941, 0.8541, 0.8607], ["O", 0.2709, 0.9344, 0.5675], ["Ti", 0.9749, 0.5799, 0.7843], ["O", 0.7851, 0.462, 0.3762], ["O", 0.5638, 0.5655, 0.6816], ["Ti", 0.94, 0.0524, 0.3676], ["Ti", 0.7929, 0.2264, 0.3029], ["Ti", 0.6467, 0.4275, 0.4288], ["O", 0.0223, 0.9258, 0.6398], ["O", 0.876, 0.561, 0.7153], ["O", 0.3299, 0.6617, 0.889], ["O", 0.6925, 0.3119, 0.4739], ["O", 0.2155, 0.3396, 0.4953], ["O", 0.6045, 0.1981, 0.2871], ["O", 0.4769, 0.0062, 0.6417], ["O", 0.2173, 0.2066, 0.6013], ["O", 0.3113, 0.7532, 0.4391], ["O", 0.2667, 0.1149, 0.4831], ["O", 0.2823, 0.4423, 0.7995], ["O", 0.4723, 0.2253, 0.5626], ["Ti", 0.3484, 0.2828, 0.5312], ["O", 0.3066, 0.0742, 0.359], ["O", 0.3051, 0.3731, 0.3848], ["O", 0.7811, 0.22, 0.6593], ["Ti", 0.6756, 0.9753, 0.8143], ["O", 0.3176, 0.2535, 0.7796], ["Hf", 0.7194, 0.351, 0.7066], ["O", 0.0494, 0.6855, 0.3562], ["Ti", 0.8701, 0.2828, 0.8331], ["O", 0.8709, 0.4336, 0.575], ["Ti", 0.5929, 0.7505, 0.6951], ["O", 0.9778, 0.7495, 0.7882], ["O", 0.4614, 0.3678, 0.4696], ["Ti", 0.2503, 0.3944, 0.6185], ["O", 0.4251, 0.8373, 0.5446], ["O", 0.1669, 0.8548, 0.453], ["O", 0.1562, 0.5421, 0.4979], ["O", 0.8755, 0.1068, 0.7938], ["O", 0.8678, 0.0958, 0.4315], ["O", 0.3214, 0.0035, 0.7873], ["Hf", 0.4267, 0.9428, 0.7266], ["Ti", 0.4536, 0.2044, 0.7901], ["O", 0.4732, 0.8663, 0.7995], ["Ti", 0.9351, 0.7838, 0.7045], ["O", 0.9837, 0.8267, 0.5337], ["O", 0.873, 0.3188, 0.7531], ["O", 0.0846, 0.6629, 0.5858], ["Ti", 0.0998, 0.6403, 0.4259], ["O", 0.4539, 0.6301, 0.4965], ["O", 0.6969, 0.1264, 0.8559], ["O", 0.1047, 0.1257, 0.4146], ["O", 0.6171, 0.8882, 0.4506], ["Ti", 0.6265, 0.5511, 0.6092], ["O", 0.3028, 0.4031, 0.6897], ["Ti", 0.3793, 0.0826, 0.6149], ["O", 0.0775, 0.9663, 0.7391], ["O", 0.8147, 0.6538, 0.2815], ["Ti", 0.0681, 0.4847, 0.5631], ["Ti", 0.0318, 0.1972, 0.4805], ["O", 0.3168, 0.1198, 0.681], ["O", 0.5113, 0.6474, 0.7677], ["O", 0.51, 0.2324, 0.8631], ["O", 0.8236, 0.6881, 0.6184], ["O", 0.6971, 0.1616, 0.3795], ["O", 0.248, 0.5666, 0.6068], ["O", 0.5692, 0.1583, 0.7431], ["Ti", 0.5649, 0.7873, 0.5306], ["Ti", 0.472, 0.8301, 0.3932], ["O", 0.8798, 0.4573, 0.842], ["O", 0.9246, 0.8695, 0.4223], ["O", 0.7505, 0.1022, 0.2407], ["O", 0.4515, 0.9297, 0.3367], ["O", 0.75, 0.9978, 0.5477], ["O", 0.4348, 0.7661, 0.6842], ["O", 0.4867, 0.0327, 0.4523], ["Ti", 0.9126, 0.6336, 0.5474], ["O", 0.7335, 0.8564, 0.23], ["O", 0.1244, 0.5036, 0.3955], ["O", 0.1092, 0.0641, 0.8471], ["O", 0.1555, 0.6228, 0.7813], ["O", 0.4296, 0.4518, 0.5813], ["Ti", 0.3383, 0.9098, 0.4925], ["Ti", 0.8067, 0.8121, 0.2881], ["O", 0.9956, 0.9602, 0.3015], ["Ti", 0.3284, 0.2366, 0.4097], ["Hf", 0.8571, 0.8907, 0.5819], ["O", 0.9312, 0.1765, 0.3236], ["O", 0.6458, 0.3937, 0.6347], ["O", 0.7368, 0.7787, 0.5097], ["Ti", 0.4329, 0.4494, 0.7471], ["O", 0.0588, 0.1933, 0.7184], ["O", 0.0076, 0.0573, 0.5256], ["O", 0.6292, 0.757, 0.6084], ["Hf", 0.7092, 0.1216, 0.4684], ["Ti", 0.6822, 0.3349, 0.5542], ["O", 0.6679, 0.6055, 0.4149], ["O", 0.8956, 0.4096, 0.2817], ["O", 0.9486, 0.5975, 0.4765], ["Ti", 0.8931, 0.557, 0.3188], ["Ti", 0.5153, 0.12, 0.35], ["O", 0.6749, 0.966, 0.7281], ["Ti", 0.8548, 0.1347, 0.7116], ["Ti", 0.1368, 0.9293, 0.8161], ["Hf", 0.1172, 0.2264, 0.8044], ["O", 0.7903, 0.8019, 0.7162], ["Ti", 0.7306, 0.7822, 0.4309], ["Hf", 0.3367, 0.6463, 0.807], ["O", 0.1571, 0.8358, 0.8768], ["O", 0.5152, 0.2911, 0.3807], ["O", 0.7522, 0.8735, 0.3524], ["Hf", 0.2895, 0.7709, 0.6182], ["Ti", 0.8383, 0.1719, 0.5888], ["O", 0.8736, 0.0541, 0.6409], ["O", 0.4462, 0.664, 0.377], ["O", 0.047, 0.3206, 0.6031], ["O", 0.5745, 0.3901, 0.7542], ["H", 0.6637, 0.0882, 0.2242], ["H", 0.2468, 0.9779, 0.3715], ["H", 0.0734, 0.9433, 0.3064], ["H", 0.7376, 0.9502, 0.2335], ["H", 0.2169, 0.7971, 0.8855], ["H", 0.7183, 0.7866, 0.8464], ["H", 0.4136, 0.6947, 0.9119], ["H", 0.5726, 0.1967, 0.8733]]}, "structure_after_r2scan": {"lattice_angstrom": [[10.97, 0.0, 0.0], [-5.485, 9.5, 0.0], [0.0, 0.0, 23.369]], "sites_fractional": [["W", 0.1777, 0.6298, 0.0559], ["S", 0.8451, 0.2969, 0.9878], ["S", 0.8447, 0.2976, 0.1223], ["W", 0.3448, 0.9647, 0.0566], ["S", 0.0121, 0.6295, 0.9879], ["S", 0.0107, 0.6302, 0.1225], ["W", 0.1777, 0.1305, 0.0553], ["S", 0.8455, 0.7969, 0.9873], ["S", 0.8461, 0.7964, 0.1214], ["W", 0.344, 0.4632, 0.0556], ["S", 0.0114, 0.1305, 0.9879], ["S", 0.0103, 0.1291, 0.1226], ["W", 0.511, 0.7973, 0.0554], ["S", 0.1769, 0.4626, 0.9888], ["S", 0.1776, 0.4629, 0.123], ["W", 0.5115, 0.2975, 0.0555], ["S", 0.1795, 0.9647, 0.9883], ["S", 0.1765, 0.9634, 0.1227], ["W", 0.679, 0.6303, 0.0549], ["S", 0.3445, 0.2971, 0.9881], ["S", 0.3444, 0.2968, 0.1226], ["W", 0.8447, 0.9632, 0.0547], ["S", 0.5114, 0.6299, 0.9887], ["S", 0.5123, 0.6307, 0.1223], ["W", 0.6782, 0.1306, 0.0552], ["S", 0.3435, 0.7996, 0.9896], ["S", 0.3448, 0.7969, 0.1232], ["W", 0.8447, 0.4637, 0.055], ["S", 0.5108, 0.1297, 0.989], ["S", 0.5127, 0.1316, 0.1232], ["W", 0.0119, 0.7967, 0.0546], ["S", 0.6778, 0.463, 0.9878], ["S", 0.6787, 0.4642, 0.1224], ["W", 0.0112, 0.2965, 0.0556], ["S", 0.6774, 0.9638, 0.9879], ["S", 0.6778, 0.9634, 0.1214], ["Hf", 0.2952, 0.5292, 0.4351], ["O", 0.7029, 0.529, 0.5376], ["O", 0.2383, 0.8372, 0.6938], ["Ti", 0.142, 0.1105, 0.6727], ["O", 0.6661, 0.1694, 0.5571], ["Ti", 0.0747, 0.9604, 0.4739], ["O", 0.9089, 0.2658, 0.5099], ["O", 0.0368, 0.3156, 0.8568], ["O", 0.6981, 0.8533, 0.8602], ["O", 0.2761, 0.9476, 0.5696], ["Ti", 0.9889, 0.6136, 0.7956], ["O", 0.786, 0.4669, 0.3768], ["O", 0.561, 0.5704, 0.6822], ["Ti", 0.9397, 0.0595, 0.3683], ["Ti", 0.7901, 0.2301, 0.3031], ["Ti", 0.6468, 0.4342, 0.429], ["O", 0.0217, 0.9417, 0.6393], ["O", 0.8855, 0.57, 0.7221], ["O", 0.3283, 0.6446, 0.8878], ["O", 0.6917, 0.3199, 0.475], ["O", 0.2153, 0.3468, 0.494], ["O", 0.6041, 0.204, 0.2862], ["O", 0.4787, 0.0056, 0.6438], ["O", 0.2135, 0.2157, 0.5988], ["O", 0.3065, 0.7555, 0.4393], ["O", 0.2669, 0.1247, 0.4834], ["O", 0.2771, 0.4434, 0.7944], ["O", 0.4747, 0.2406, 0.5632], ["Ti", 0.3476, 0.2917, 0.5304], ["O", 0.3055, 0.0868, 0.3568], ["O", 0.3041, 0.3809, 0.3838], ["O", 0.7832, 0.2332, 0.6595], ["Ti", 0.6778, 0.9767, 0.8164], ["O", 0.3188, 0.2578, 0.7807], ["Hf", 0.7277, 0.3677, 0.7105], ["O", 0.0501, 0.6894, 0.3578], ["Ti", 0.8697, 0.287, 0.8339], ["O", 0.8728, 0.4437, 0.5759], ["Ti", 0.5901, 0.7535, 0.6968], ["O", 0.9553, 0.7697, 0.7848], ["O", 0.4617, 0.3772, 0.4689], ["Ti", 0.2535, 0.4061, 0.6184], ["O", 0.4196, 0.8369, 0.5458], ["O", 0.1638, 0.8596, 0.4565], ["O", 0.1581, 0.5493, 0.5016], ["O", 0.8766, 0.1029, 0.7943], ["O", 0.864, 0.0994, 0.4323], ["O", 0.3228, 0.0106, 0.7914], ["Hf", 0.4318, 0.9524, 0.7305], ["Ti", 0.4575, 0.2129, 0.7934], ["O", 0.4714, 0.8675, 0.802], ["Ti", 0.9323, 0.7955, 0.7037], ["O", 0.9827, 0.8363, 0.5353], ["O", 0.8613, 0.3042, 0.7539], ["O", 0.0869, 0.6763, 0.5878], ["Ti", 0.0947, 0.6445, 0.4275], ["O", 0.4546, 0.6364, 0.4953], ["O", 0.6987, 0.1287, 0.8567], ["O", 0.1035, 0.1338, 0.4158], ["O", 0.6136, 0.8927, 0.4497], ["Ti", 0.6285, 0.5603, 0.6098], ["O", 0.3027, 0.3929, 0.6881], ["Ti", 0.3936, 0.0945, 0.6155], ["O", 0.0872, 0.9811, 0.7366], ["O", 0.8169, 0.6559, 0.2818], ["Ti", 0.0691, 0.495, 0.5661], ["Ti", 0.0283, 0.206, 0.4806], ["O", 0.3202, 0.1293, 0.6781], ["O", 0.5103, 0.6504, 0.7681], ["O", 0.5156, 0.2442, 0.866], ["O", 0.8263, 0.6973, 0.6209], ["O", 0.6919, 0.1645, 0.3797], ["O", 0.2456, 0.5745, 0.6121], ["O", 0.567, 0.1679, 0.7439], ["Ti", 0.563, 0.7922, 0.531], ["Ti", 0.4668, 0.8354, 0.393], ["O", 0.8771, 0.4612, 0.8394], ["O", 0.9237, 0.8774, 0.4245], ["O", 0.7494, 0.1023, 0.2421], ["O", 0.4439, 0.9359, 0.3379], ["O", 0.7425, 0.0053, 0.5469], ["O", 0.4341, 0.7711, 0.6864], ["O", 0.483, 0.037, 0.4557], ["Ti", 0.9161, 0.6461, 0.5501], ["O", 0.7552, 0.8698, 0.2296], ["O", 0.1163, 0.5026, 0.3992], ["O", 0.1091, 0.0666, 0.847], ["O", 0.1505, 0.6177, 0.7794], ["O", 0.4299, 0.4608, 0.5814], ["Ti", 0.3353, 0.9123, 0.4947], ["Ti", 0.8161, 0.8179, 0.289], ["O", 0.0017, 0.9656, 0.3069], ["Ti", 0.3273, 0.2453, 0.4094], ["Hf", 0.8545, 0.9019, 0.5818], ["O", 0.9307, 0.184, 0.3252], ["O", 0.651, 0.4045, 0.6373], ["O", 0.7366, 0.7884, 0.5098], ["Ti", 0.4323, 0.4519, 0.7474], ["O", 0.0552, 0.1979, 0.7172], ["O", 0.0028, 0.0645, 0.5256], ["O", 0.6277, 0.7601, 0.6082], ["Hf", 0.7065, 0.1263, 0.4695], ["Ti", 0.6835, 0.3449, 0.5553], ["O", 0.6687, 0.6128, 0.4153], ["O", 0.8956, 0.413, 0.2823], ["O", 0.9468, 0.6051, 0.4786], ["Ti", 0.8948, 0.5607, 0.319], ["Ti", 0.5135, 0.128, 0.349], ["O", 0.6685, 0.9763, 0.7303], ["Ti", 0.8498, 0.1382, 0.7133], ["Ti", 0.1301, 0.9381, 0.8093], ["Hf", 0.115, 0.2287, 0.8034], ["O", 0.7895, 0.8211, 0.7127], ["Ti", 0.7289, 0.7898, 0.4309], ["Hf", 0.3344, 0.6471, 0.8062], ["O", 0.1058, 0.774, 0.8555], ["O", 0.5151, 0.2974, 0.3811], ["O", 0.7562, 0.8794, 0.3515], ["Hf", 0.2908, 0.7814, 0.6224], ["Ti", 0.8354, 0.1816, 0.5902], ["O", 0.866, 0.0613, 0.6396], ["O", 0.4413, 0.6698, 0.3759], ["O", 0.0476, 0.3283, 0.6016], ["O", 0.5769, 0.3995, 0.7566], ["H", 0.6649, 0.0877, 0.223], ["H", 0.236, 0.9884, 0.3618], ["H", 0.0923, 0.0049, 0.2883], ["H", 0.7524, 0.9606, 0.2333], ["H", 0.1792, 0.7745, 0.8786], ["H", 0.7339, 0.7924, 0.8491], ["H", 0.4083, 0.669, 0.9122], ["H", 0.5708, 0.203, 0.8797]]}, "definitions": "The barrier for holes is the channel's valence edge less the insulator's, and that for electrons is the insulator's conduction edge less the channel's. By our own rule, the glass's valence edge passes over one filled level for every 20 anions, which in oxides usually puts it 0.2 to 0.7 eV under the highest, and with nitrogen can put it further. Its conduction edge passes over up to as many empty levels that are spread over fewer than ten atoms.", "run_times": ["r²SCAN and HSE06 on the channel in our DFT code, 2 runs (3 to 12 atoms): 22 to 28 s each on 16 vCPUs (AMD EPYC, Intel Xeon).", "melt, quench and vibrations of the glass with PET-MAD, 6 runs (105 atoms): 1,801 to 2,863 s each on 4 vCPUs (AMD EPYC).", "r²SCAN relaxation of the glass in our DFT code, 6 runs (105 atoms): 238 to 705 s each on 16 vCPUs (AMD EPYC, Intel Xeon).", "levels of the glass in our DFT code, once with HSE06 and twice with dielectric-dependent PBE0, 6 runs (105 atoms): 349 to 1,155 s each on 16 vCPUs (AMD EPYC, Intel Xeon).", "melt and quench of the film with PET-MAD, 16 runs (132 atoms): 1,575 to 3,360 s each on 4 vCPUs (AMD EPYC).", "relaxation of the sheet on the film with PET-MAD and D3, 16 runs (168 atoms): 406 to 713 s each on 4 vCPUs (AMD EPYC).", "r²SCAN+rVV10 relaxation of the stack in our DFT code, 16 runs (168 atoms): 66 to 275 s each on 16 vCPUs (AMD EPYC, Intel Xeon)."]}